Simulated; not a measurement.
{"material": "amorphous SiO₂/largely crystalline HfO₂ with an oxide layer of 50% Ga and 50% Nb", "family": "dipole layers between amorphous silica and largely crystalline hafnia", "design": {"dopant": "Ga", "codopant": "Nb", "share": 50}, "added_cations_1e14_per_cm2": {"Ga": 3.63, "Nb": 3.63}, "method": "Learned potentials made this structure. NEP89 quenched the two films, and PET-MAD relaxed them, and then, with every mass set to 25 u, melted the middle of the stack at 5000 K, held it at 3200 K for 4.5 ps, cooled it to 1400 K in 9 ps and then to 100 K, and relaxed it. r²SCAN at 500 eV (PAW, Γ point, dipole correction) then relaxed it for up to 12 steps, towards 0.12 eV/Å. Atoms tagged 0 stayed where the potentials put them, and those tagged 2 moved as one body. The undoped stacks' and crystalline oxides' values were calculated beforehand in the DFT code, with the same PAW files. A threshold shift is the vacuum step of a blank, which is the same stack with a layer of HfO₂, less this stack's.", "check_against_measurements": "This method missed its check: for six elements, differences between mean shifts were 0.32 V off, where 0.25 was allowed and predicting no change gives 0.44. That supports a large change's direction, and not its size. The other quantities are unchecked. No measured shift was compared for Ga. No measured shift was compared for Nb.", "limits": "There is no silicon channel, gate metal or fixed charge, and the layer was put at the interface by hand. The potentials have no explicit long-range electrostatics. PET-MAD's energies favour large dipoles more than r²SCAN's do, so it probably exaggerates differences between layers. The slab's free faces can set its gap. The melt's height is fixed by an assumed volume for each oxide, which the added thickness mostly repeats.", "note": "This is one small glass. Its step scatters from glass to glass by 0.6 to 1.2 V, depending on the layer, so only the mean of many is a prediction. A state's shares are as the DFT code divides it among the atoms, and another division would give other shares.", "zero_of_the_shifts": "The blank only adds HfO₂ to HfO₂, which should shift nothing, yet its vacuum step lies 0.26 ± 0.05 V from that of the stack with no layer, for an unknown cause. So the zero of these shifts is unsure by about that much, and those from the blank were mostly more negative than the measured ones. This layer's mean shift is negative from the blank and positive from the stack with no layer, so the calculation doesn't show which way it moves a threshold.", "threshold_shift_of_all_cells_V": {"mean": -0.053, "standard_error": 0.07, "cells": 127, "mean_from_the_stack_with_no_layer": 0.209}, "r2SCAN": {"vacuum_step_hafnia_less_silica_eV": -1.511, "slab_gap_eV": 3.259, "highest_filled_state_shares": {"Si": 0.0, "O": 0.96, "Hf": 0.01, "Nb": 0.02, "Ga": 0.01}, "lowest_empty_state_shares": {"Si": 0.0, "O": 0.34, "Hf": 0.07, "Nb": 0.59, "Ga": 0.0}, "threshold_shift_V": 0.245, "largest_force_left_eV_per_angstrom": 0.679, "dopants": {"Ga": {"effective_coordination_number": 3.75, "oxygen_bond_angstrom": 1.832, "share_of_its_oxygens_on_Si": 0.69, "share_of_its_oxygens_on_Hf": 0.15}, "Nb": {"effective_coordination_number": 4.74, "oxygen_bond_angstrom": 1.926, "share_of_its_oxygens_on_Si": 0.2, "share_of_its_oxygens_on_Hf": 0.75}}, "Si_O_Si_bridges": 41, "oxygens_on_one_Si": 14, "O_O_bonds": 0}, "structure_from_the_learned_potentials": {"cell_angstrom": [10.5, 10.5, 29.0], "elements": "Si O Si O O O O O O Si O O Si O O O Si O O O Si O O O Si O O O O O Si O Si Si Si Si Si Si O O O O O Si Si O O O Si O O Si O Si Si O O Si O Si O O O O Si O O O O O Si O O O O Hf O O O O Hf O O Hf O Hf Hf O O O O O Hf O Hf O Hf O Hf Hf Hf O Hf O Hf O Hf O Hf O O Hf O O Hf O Hf O O O O O O Hf Hf Hf Hf O O O O Hf O O O O O O O O O Hf O O O O O O Nb O O Nb O Ga O O Ga Ga O Nb Ga O O Nb O O O O", "tags": "110101100111101110000000111110101111000111001001001010011001101110010001122221121222121211112112111212122211222112112211121112211222222211112212111111111111111111111111", "positions_angstrom": [[9.11, 3.771, 12.681], [8.313, 0.196, 11.921], [9.562, 9.841, 6.376], [0.119, 7.01, 11.292], [8.583, 8.67, 5.768], [0.035, 0.935, 10.617], [1.966, 8.239, 14.596], [3.155, 3.699, 7.931], [9.185, 4.072, 5.671], [5.132, 3.035, 15.333], [2.764, 7.05, 11.708], [1.23, 9.19, 12.336], [7.719, 8.551, 9.528], [2.905, 9.26, 7.664], [9.554, 4.021, 17.203], [5.953, 3.547, 9.846], [3.132, 8.984, 9.219], [1.441, 1.63, 7.367], [7.373, 2.01, 5.851], [2.531, 6.176, 7.381], [7.741, 3.559, 6.302], [5.068, 5.57, 7.661], [2.299, 7.861, 5.441], [6.284, 1.317, 8.122], [1.318, 9.559, 13.894], [1.37, 2.95, 9.682], [8.955, 9.61, 9.669], [4.371, 3.673, 11.921], [5.419, 0.733, 11.885], [8.574, 0.166, 7.393], [5.193, 9.878, 10.957], [7.752, 3.458, 7.958], [4.286, 7.223, 11.119], [6.957, 2.544, 9.034], [4.918, 4.517, 10.711], [8.983, 0.533, 10.47], [7.122, 0.737, 6.866], [2.515, 6.272, 5.764], [0.587, 4.054, 7.387], [10.22, 9.863, 14.319], [10.437, 3.152, 11.933], [4.116, 7.706, 9.536], [2.121, 0.061, 5.463], [1.067, 1.28, 5.798], [9.038, 6.791, 11.672], [4.037, 5.784, 5.287], [10.129, 0.573, 5.464], [1.7, 8.631, 9.881], [3.575, 5.255, 8.215], [0.416, 9.106, 6.888], [5.363, 6.009, 11.293], [7.108, 8.424, 6.467], [8.806, 5.229, 11.992], [5.492, 5.781, 6.101], [1.964, 9.177, 6.338], [6.468, 9.44, 10.075], [3.912, 10.209, 9.987], [1.657, 3.068, 8.103], [7.347, 8.009, 8.027], [0.954, 2.214, 11.079], [8.111, 7.247, 10.397], [6.373, 9.893, 6.308], [1.174, 5.496, 15.387], [3.673, 5.13, 9.814], [1.434, 7.93, 11.323], [0.985, 2.749, 5.089], [1.237, 5.369, 5.216], [8.068, 1.77, 9.928], [6.233, 7.219, 5.835], [6.572, 4.59, 5.774], [0.334, 4.105, 5.786], [8.667, 7.727, 12.935], [4.155, 9.676, 19.863], [2.291, 8.171, 22.091], [0.528, 3.238, 23.906], [4.04, 7.057, 22.377], [5.786, 5.651, 21.892], [7.566, 1.103, 20.318], [4.016, 1.638, 20.199], [7.544, 0.431, 23.843], [5.771, 0.489, 19.719], [4.036, 3.242, 23.904], [0.534, 0.429, 23.848], [4.034, 1.806, 22.379], [7.516, 4.387, 19.181], [0.54, 7.055, 22.384], [9.124, 5.485, 19.764], [7.532, 3.24, 23.902], [9.18, 6.85, 18.328], [7.448, 6.763, 20.275], [0.487, 9.597, 20.113], [2.167, 0.343, 14.362], [9.282, 4.39, 23.479], [6.602, 3.198, 15.988], [5.703, 5.667, 19.741], [2.278, 0.394, 21.894], [9.432, 0.432, 19.811], [9.09, 9.498, 18.349], [7.776, 2.985, 17.579], [2.282, 4.389, 23.479], [2.282, 0.099, 19.823], [5.784, 2.922, 22.084], [0.384, 8.143, 18.668], [4.032, 5.681, 23.845], [0.53, 1.804, 22.377], [4.046, 8.49, 23.906], [7.572, 7.99, 17.749], [0.545, 6.836, 20.269], [5.785, 4.391, 23.473], [7.54, 8.49, 23.904], [5.79, 8.174, 22.082], [2.43, 0.987, 16.222], [1.775, 6.585, 18.054], [9.283, 5.65, 21.898], [4.23, 8.727, 18.047], [7.642, 0.095, 14.331], [9.293, 9.642, 23.475], [9.293, 8.172, 22.09], [5.845, 2.132, 18.461], [0.682, 1.602, 20.192], [0.279, 8.047, 16.582], [0.545, 8.487, 23.911], [4.164, 4.195, 20.07], [2.239, 5.526, 19.735], [0.62, 2.876, 18.329], [7.535, 1.806, 22.373], [5.793, 9.639, 23.474], [5.111, 4.67, 17.876], [6.259, 9.553, 18.371], [5.787, 0.398, 21.892], [7.531, 5.683, 23.851], [7.54, 7.057, 22.378], [4.036, 0.431, 23.847], [2.281, 2.918, 22.094], [9.288, 0.397, 21.887], [2.276, 5.646, 21.896], [3.856, 10.156, 16.781], [9.29, 2.053, 18.687], [3.939, 6.742, 20.156], [0.529, 0.223, 16.789], [0.534, 5.679, 23.856], [2.291, 9.64, 23.479], [8.343, 1.239, 16.585], [9.282, 2.924, 22.086], [9.461, 3.91, 14.239], [5.688, 7.114, 18.232], [6.923, 6.496, 16.207], [2.271, 1.748, 11.905], [1.738, 7.063, 16.073], [2.436, 4.047, 18.309], [4.724, 4.633, 15.08], [5.245, 5.879, 16.414], [1.146, 2.713, 16.286], [7.004, 1.332, 13.1], [0.358, 4.376, 19.691], [2.229, 9.04, 18.458], [4.01, 1.991, 12.383], [8.619, 9.46, 13.273], [4.004, 2.482, 16.418], [4.023, 2.943, 18.628], [0.057, 4.031, 15.591], [4.862, 8.571, 11.879], [5.116, 2.077, 14.008], [9.284, 10.284, 16.124], [8.149, 8.784, 16.078], [2.423, 1.55, 18.316], [7.748, 2.892, 12.583], [3.822, 7.198, 16.439]]}, "structure_after_r2SCAN": {"cell_angstrom": [10.5, 10.5, 29.0], "elements": "Si O Si O O O O O O Si O O Si O O O Si O O O Si O O O Si O O O O O Si O Si Si Si Si Si Si O O O O O Si Si O O O Si O O Si O Si Si O O Si O Si O O O O Si O O O O O Si O O O O Hf O O O O Hf O O Hf O Hf Hf O O O O O Hf O Hf O Hf O Hf Hf Hf O Hf O Hf O Hf O Hf O O Hf O O Hf O Hf O O O O O O Hf Hf Hf Hf O O O O Hf O O O O O O O O O Hf O O O O O O Nb O O Nb O Ga O O Ga Ga O Nb Ga O O Nb O O O O", "tags": "110101100111101110000000111110101111000111001001001010011001101110010001122221121222121211112112111212122211222112112211121112211222222211112212111111111111111111111111", "positions_angstrom": [[8.991, 3.65, 12.629], [8.415, 0.149, 11.831], [9.562, 9.841, 6.376], [0.064, 6.967, 11.277], [8.583, 8.67, 5.768], [0.07, 0.858, 10.431], [1.476, 7.987, 14.849], [3.155, 3.699, 7.931], [9.185, 4.072, 5.671], [4.361, 2.998, 15.606], [2.713, 6.968, 11.713], [1.161, 9.038, 12.486], [7.695, 8.48, 9.533], [2.905, 9.26, 7.664], [8.836, 3.806, 17.357], [5.959, 3.531, 9.836], [3.105, 8.963, 9.229], [1.441, 1.63, 7.367], [7.373, 2.01, 5.851], [2.531, 6.176, 7.381], [7.741, 3.559, 6.302], [5.068, 5.57, 7.661], [2.299, 7.861, 5.441], [6.284, 1.317, 8.122], [1.036, 9.333, 14.07], [1.352, 2.967, 9.682], [8.955, 9.511, 9.621], [4.422, 3.572, 11.925], [5.387, 0.682, 11.946], [8.574, 0.166, 7.393], [5.158, 9.831, 10.988], [7.752, 3.458, 7.958], [4.232, 7.161, 11.126], [6.957, 2.537, 9.022], [4.913, 4.466, 10.725], [9.022, 0.469, 10.331], [7.122, 0.737, 6.866], [2.515, 6.272, 5.764], [0.587, 4.054, 7.387], [9.922, 9.647, 14.333], [10.28, 2.997, 11.858], [4.062, 7.657, 9.54], [2.121, 0.061, 5.463], [1.067, 1.28, 5.798], [8.986, 6.678, 11.611], [4.037, 5.784, 5.287], [10.129, 0.573, 5.464], [1.694, 8.651, 9.966], [3.575, 5.255, 8.215], [0.416, 9.106, 6.888], [5.326, 5.962, 11.327], [7.108, 8.424, 6.467], [8.779, 5.126, 11.964], [5.492, 5.781, 6.101], [1.964, 9.177, 6.338], [6.482, 9.379, 10.164], [3.929, 10.179, 9.971], [1.657, 3.068, 8.103], [7.347, 8.009, 8.027], [0.888, 2.158, 11.018], [8.087, 7.129, 10.321], [6.373, 9.893, 6.308], [0.528, 5.321, 15.718], [3.672, 5.092, 9.82], [1.392, 7.876, 11.372], [0.985, 2.749, 5.089], [1.237, 5.369, 5.216], [8.07, 1.714, 9.885], [6.233, 7.219, 5.835], [6.572, 4.59, 5.774], [0.334, 4.105, 5.786], [8.493, 7.59, 12.851], [3.46, 9.517, 20.162], [1.571, 7.975, 22.378], [-0.192, 3.042, 24.193], [3.32, 6.862, 22.664], [5.065, 5.455, 22.179], [6.854, 0.966, 20.611], [3.298, 1.477, 20.465], [6.824, 0.235, 24.13], [5.074, 0.341, 19.991], [3.316, 3.046, 24.191], [-0.186, 0.233, 24.136], [3.314, 1.611, 22.666], [6.827, 4.219, 19.391], [-0.18, 6.859, 22.671], [8.4, 5.337, 20.025], [6.812, 3.045, 24.189], [8.475, 6.634, 18.542], [6.75, 6.566, 20.58], [-0.167, 9.438, 20.415], [1.786, 0.139, 14.612], [8.562, 4.194, 23.766], [5.843, 3.156, 16.245], [5.006, 5.499, 20.008], [1.558, 0.198, 22.181], [8.716, 0.235, 20.114], [8.313, 9.141, 18.971], [7.083, 2.806, 17.775], [1.562, 4.194, 23.766], [1.589, -0.074, 20.095], [5.064, 2.726, 22.371], [-0.332, 7.974, 18.97], [3.312, 5.486, 24.132], [-0.19, 1.608, 22.664], [3.326, 8.294, 24.193], [6.926, 7.903, 18.017], [-0.186, 6.652, 20.554], [5.065, 4.196, 23.76], [6.819, 8.294, 24.191], [5.07, 7.978, 22.369], [1.785, 0.841, 16.466], [1.1, 6.403, 18.361], [8.563, 5.454, 22.185], [3.549, 8.579, 18.348], [7.494, -0.02, 14.125], [8.573, 9.447, 23.762], [8.573, 7.976, 22.378], [5.15, 1.966, 18.72], [-0.044, 1.446, 20.458], [-0.357, 7.877, 16.861], [-0.176, 8.291, 24.198], [3.48, 4.021, 20.342], [1.527, 5.345, 20.014], [-0.111, 2.682, 18.591], [6.815, 1.61, 22.66], [5.073, 9.444, 23.761], [4.393, 4.55, 18.152], [5.56, 9.423, 18.642], [5.067, 0.202, 22.179], [6.811, 5.487, 24.138], [6.82, 6.862, 22.665], [3.316, 0.235, 24.134], [1.561, 2.722, 22.381], [8.568, 0.201, 22.174], [1.556, 5.45, 22.183], [3.214, 10.047, 17.12], [8.562, 1.755, 18.828], [3.227, 6.562, 20.443], [-0.193, 0.052, 16.829], [-0.186, 5.483, 24.143], [1.571, 9.444, 23.766], [7.702, 1.23, 16.533], [8.562, 2.729, 22.373], [9.27, 3.641, 14.192], [5.052, 6.97, 18.544], [6.221, 6.53, 16.423], [2.153, 1.695, 11.899], [1.081, 6.897, 16.384], [1.702, 3.846, 18.629], [3.962, 4.595, 15.374], [4.591, 5.794, 16.71], [0.496, 2.532, 16.562], [7.062, 1.179, 12.759], [-0.407, 4.193, 19.914], [1.525, 8.884, 18.716], [3.8, 2.029, 12.531], [8.586, 9.324, 13.109], [3.305, 2.402, 16.75], [3.314, 2.776, 18.888], [-0.565, 3.843, 15.825], [4.789, 8.522, 11.883], [4.19, 2.077, 14.308], [8.644, 10.317, 15.938], [7.585, 8.886, 16.413], [1.69, 1.351, 18.569], [7.584, 2.844, 12.44], [3.158, 7.066, 16.79]]}, "run_times": ["melt and quench of 2 cells with the learned potential PET-MAD, 64 runs (168 atoms): 3,096 to 5,842 s each on 4 vCPUs (AMD EPYC, Intel Xeon).", "r²SCAN relaxation, 127 runs (168 atoms): 116 to 860 s each on 16 vCPUs (AMD EPYC, Intel Xeon).", "HSE06 single point, 4 runs (168 atoms): 423 to 811 s each on 16 vCPUs (AMD EPYC, Intel Xeon)."]}